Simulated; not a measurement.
{"formula": "C10H28Co2N2O18", "space_group": "P-1", "property": "band gap and magnetic moments under pressure", "method": {"name": "r²SCAN+U+rVV10 (U = 2.3 eV on Co), from cells of slightly less and more volume with the shape and atoms relaxed, at 0 K", "program": "dft", "known_error": "In our tests of r²SCAN on nine mostly stiff crystals without moments, the gap's dE/d ln V was on average 1.0 eV from the measured one and its dE/dP 7 meV per GPa, though a soft crystal's error per GPa can be many times that, and those tests say nothing of a magnet's slopes."}, "notes": ["Its molecules, chains or layers are only weakly bound to one another, so the modulus, and any slope per GPa, is rough.", "The remaining notes are on the crystal's structure and ground state.", "In our tests on oxides, the gap in r²SCAN with a U missed measured ones by 0.5 eV on average, and was about as often too wide as too narrow.", "r²SCAN+U+rVV10 can choose the wrong magnetic order, or give one to a crystal that really has none."], "caution": "Some of these results are doubtful; see the notes after them.", "structure": {"cell": {"a": 7.059, "b": 8.263, "c": 8.633, "alpha": 88.79, "beta": 94.66, "gamma": 108.99}, "sites": [["N", "2i", 0.05, 0.1906, 0.1373], ["H", "2i", 0.0414, 0.0126, 0.708], ["H", "2i", 0.0381, 0.1628, 0.8995], ["H", "2i", 0.077, 0.3936, 0.6273], ["H", "2i", 0.1415, 0.4438, 0.2147], ["H", "2i", 0.1555, 0.4193, 0.0145], ["H", "2i", 0.2246, 0.067, 0.273], ["H", "2i", 0.2285, 0.0957, 0.0038], ["H", "2i", 0.2491, 0.4245, 0.7621], ["H", "2i", 0.2674, 0.8021, 0.0589], ["H", "2i", 0.2949, 0.6929, 0.3863], ["H", "2i", 0.3711, 0.0306, 0.581], ["H", "2i", 0.4078, 0.7137, 0.1505], ["H", "2i", 0.4937, 0.6913, 0.4731], ["H", "2i", 0.5042, 0.0366, 0.7366], ["Co", "2i", 0.2544, 0.7158, 0.6927], ["C", "2i", 0.0722, 0.0914, -0.0006], ["C", "2i", 0.0902, 0.1012, 0.2842], ["C", "2i", 0.1146, 0.2027, 0.4336], ["C", "2i", 0.1891, 0.3729, 0.1294], ["C", "2i", 0.4144, 0.4055, 0.1589], ["O", "2i", 0.0053, 0.7159, 0.5466], ["O", "2i", 0.1264, 0.4536, 0.7276], ["O", "2i", 0.1467, 0.805, 0.8745], ["O", "2i", 0.2463, 0.1909, 0.5347], ["O", "2i", 0.337, 0.7976, 0.1615], ["O", "2i", 0.3479, 0.6467, 0.478], ["O", "2i", 0.4304, 0.9612, 0.6488], ["O", "2i", 0.4802, 0.2819, 0.1752], ["O", "2i", 0.4813, 0.4387, 0.833]], "relaxed_in": "r²SCAN+U+rVV10 (U = 2.3 eV on Co)", "starting_structure": "a measured one from the Crystallography Open Database"}, "values": {"gap_slope_with_pressure_meV_per_GPa": -14.2, "gap_slope_with_log_volume_eV": 0.37, "least_direct_gap_slope_with_log_volume_eV": 0.48, "log_moment_slope_with_log_volume": -0.01, "hydrostatic_bulk_modulus_GPa": 25.9}, "ground_state": {"method": "r²SCAN+U+rVV10", "program": "dft", "energy_above_hull_meV_per_atom": 164, "band_gap_eV": 3.85, "magnetic_order": "antiferromagnetic", "kind_of_order_is_decided_in_this_method": false}, "notes_on_the_results": {"notes": ["With 2% less and more volume (steps of 0.02 in ln V), and the shape and atoms relaxed, in the same magnetic order, the pressure changes by +0.56 and −0.48 GPa, which is a bulk modulus of 25.9 GPa. Each 1% of volume changes a by 0.16%, b by 0.53% and c by 0.25%, and the angles too.", "The r²SCAN+U+rVV10 gap changes by −9 meV when squeezed and by +5 meV when stretched, so dE/d ln V is 0.37 eV and dE/dP is −14.2 meV per GPa. The two sides differ, so that slope is rough.", "The least direct gap changes by −11 meV when squeezed and by +8 meV when stretched, so its dE/d ln V is 0.48 eV and its dE/dP is −18.6 meV per GPa.", "The integral of the spin density's size, which is 0.10 μB per atom, changes by +0.02% when squeezed and by −0.02% when stretched, so d ln m/d ln V is −0.01.", "A slope of under 1 eV in the volume is within the method's error, so even its sign is unsure.", "The remaining notes are on the crystal's structure and ground state.", "The lowest calculated mixture of competing phases rests on the fitted energy of Co, with which that metal's compounds are usually off by 0.1 eV for each of its atoms, and seldom by over 0.3. Alloys and other metal-rich compounds of Co are left out in r²SCAN+U+rVV10, and one of them might lower the mixture.", "The magnetic order is undecided, since the lowest states are too close to rank with confidence."]}, "run_times": {"this_property": ["r²SCAN+U+rVV10 relaxation in a fixed cell, 9 runs (60 atoms, 90 k-points, spin-polarised): from 2.3 min (1 step) to 12 min (8 steps) on 16 vCPUs (AMD EPYC), summing to 77 min.", "r²SCAN+U+rVV10 single point with band energies, 3 runs (60 atoms, 90 k-points, bands at 50 k-points, spin-polarised): 1.7 to 2.4 min each on 16 vCPUs (AMD EPYC), summing to 6.5 min.", "Together these used 22 vCPU-hours."]}}